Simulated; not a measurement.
{"formula": "BaAu4Bi4", "space_group": "P4_2/nmc", "property": "optical response and colour of a metal", "method": {"name": "r²SCAN+rVV10", "program": "dft", "known_error": "In our tests on 21 metals, its reflectance near 633 nm missed the measured one by 4 percentage points in the median, but by 19 to 28 in copper, TiN and AuAl₂, and in an earlier test by 38 in VN."}, "notes": ["The spectrum is that of independent particles, without local fields or spin–orbit coupling. The free electrons' damping isn't calculated, but taken as 0.1 eV. The transitions between bands are smeared by 0.1 eV, and their lifetimes, which would smooth peaks and dips, are left out.", "A reflectance is a flat surface's at normal incidence, and the colour is that of its mirror reflection in daylight. They and ε are means over polarisations. The film is free-standing and has that mean ε, and the sunlight is AM1.5G. The sphere is far smaller than the wavelength, and a value for a range is a mean over photon energy.", "r²SCAN+rVV10 puts the filled d bands of Au too high, so any transitions from them begin too low, in a true metal by some tenths of an eV.", "The lowest plasmon is taken as the first energy at which ε₁ rises through zero with an ε₂ under 2, or under 5 if that zero is sharp. The strongest peak of energy loss can lie far higher. Over 8 eV ε₁ often grazes zero, so the plasmon can be many eV wide, and another zero could have counted. Its energy hasn't been tested against measurement."], "values": {"unscreened_plasma_energy_of_free_electrons_eV": 3.34, "least_unscreened_plasma_energy_over_polarisations_eV": 2.77, "polarisation_of_plasmon_and_onset": "across c", "lowest_plasmon_eV": 10.3, "interband_onset_eV": null, "reflectance_percent": {"450 nm": 62, "550 nm": 61, "633 nm": 61, "650 nm": 61}, "permittivity_at_633_nm": {"ε1": -2.3, "ε2": 29}, "interband_ε2": {"0.5 eV": 37, "0.75 eV": 45, "1 eV": 38, "1.25 eV": 30, "1.5 eV": 34, "2 eV": 28, "3 eV": 15, "5 eV": 5.1}, "plasmonic_quality_−ε1/ε2_at_633_nm": 0.08, "colour_CIELAB": {"L*": 82, "a*": 0, "b*": -1, "C*": 1}, "sunlight_absorbed_by_an_opaque_piece_percent": 39, "daylight_through_a_10_nm_film_percent": 16, "width_of_hyperbolic_range_eV": 0.0, "absorption_of_a_small_sphere_in_water_um2_per_um3": {"400 to 700 nm": 12, "700 to 1350 nm": 3.9}, "mean_interband_ε2_from_800_to_2500_nm": 37}, "structure": {"origin_choice": 2, "cell": {"a": 7.224, "c": 9.604}, "sites": [["Ba", "2a", 0.75, 0.25, 0.75], ["Au", "8g", 0.25, 0.0589, 0.5973], ["Bi", "8g", 0.25, 0.0047, 0.894]], "relaxed_in": "r²SCAN+rVV10", "starting_structure": "a calculated one from the Alexandria database"}, "ground_state": {"method": "r²SCAN+rVV10", "program": "dft", "energy_above_hull_meV_per_atom": 61, "magnetic_order": "none"}, "notes_on_the_results": {"notes": ["The free electrons' plasma energy is 3.34 eV (3.6 across c and 2.8 along c). The plasmon is given for light polarised across c, where the crystal conducts best. That polarisation's ε₁ first rises through zero at 0.53 eV, but with an ε₂ of 45 that is too damped to count as a plasmon. The lowest zero that is sharp, or has little loss, is the plasmon at 10.30 eV.", "For light polarised across c, the ε₂ of the transitions between bands is already over 1 at 0.3 eV, the lowest energy that is looked at, so no onset is given. A clear window, in which it stays under 1 just above the plasmon, is looked for only where the plasmon lies under 5 eV.", "At 633 nm, depending on the polarisation, it reflects 62% across c and 58% along c, a contrast of 4 points.", "The absorption of a small sphere of it in water has no strong, clear peak between 0.5 and 5 eV, but rises to 104 μm² per μm³ by 5 eV. The sphere's plasmon needs ε₁ near −3.5 and a small ε₂.", "From 2.11 eV to 2.44 eV, ε₁ is negative for one polarisation and positive for another, and that is the widest of several such stretches. But to count as hyperbolic it has to be larger in size than ε₂ in both, and no such range is 0.05 eV wide. Within that stretch it comes nearest at 2.24 eV, where ε is −7.0 + 27i across c and 0.39 + 23i along c."]}, "run_times": {"this_property": ["r²SCAN+rVV10 single point with independent-particle optics (18 atoms, 108 k-points, 296 bands, k·p interpolation between the k-points): 1.7 min on 16 vCPUs (Intel Xeon)."]}}